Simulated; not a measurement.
{"series": "desorption of a radical, as the face changes (reaction: CH₃* → CH₃(g); crystal: InN; cover of the other sites: H; other atom's group: H)", "what_changes": "the face", "about": "These values are gathered from the members' own records, and the series may have further members that aren't given here. A pair of members is compared in the methods that have both. The methods disagree on it if two put it in opposite orders, each by more than any stated margin, and it's otherwise too close to tell if one is within that margin. Signs are counted likewise. A percentage is null where the mean size is within the margin. Agreement between methods doesn't show that they're right.", "quantities": [{"quantity": "the desorption energy, in eV", "methods_and_checks": ["Plane-wave PAW DFT on slabs in the DFT code, with no zero-point terms. A learned potential proposed the structures, r²SCAN+rVV10 converged them, and any other method is a single point on those. Too few measurements were found to check this sort of step. Against the measured barrier to methyl's desorption from GaAs(001), whose face and coverage needn't be ours, r²SCAN+rVV10 was 0.37 eV too low (19% of its size). On the same structures the error was 0.26 eV (13%) in HSE06-D3(BJ), 0.36 eV (18%) in rev-vdW-DF2, 0.74 eV (38%) in RPBE. RPBE has no dispersion term, so can put a state that dispersion binds, as it does a large adsorbed molecule, far too high. The methods' agreement is therefore also counted without it."], "members": [{"member": "(000-1), at a surface N atom, with one top atom in four uncovered", "r²SCAN+rVV10": 3.52, "HSE06-D3(BJ)": 3.8, "rev-vdW-DF2": 3.75, "RPBE": 3.21}, {"member": "(0001), at a surface In atom, with one top atom in four uncovered", "r²SCAN+rVV10": 2.2, "HSE06-D3(BJ)": 2.4, "rev-vdW-DF2": 2.22, "RPBE": 1.9}, {"member": "(0001)-2×2 with N adatoms, at a surface N adatom", "r²SCAN+rVV10": 3.61, "HSE06-D3(BJ)": 3.93, "rev-vdW-DF2": 3.85, "RPBE": 3.41}], "agreement": {"margin": 0.03, "all methods but RPBE": {"on_each_member's_sign": {"agree": 3, "disagree": 0}, "on_each_pair's_order": {"agree": 3, "disagree": 0}}, "all methods": {"on_each_member's_sign": {"agree": 3, "disagree": 0}, "on_each_pair's_order": {"agree": 3, "disagree": 0}}, "HSE06-D3(BJ) against r²SCAN+rVV10": {"on_each_member's_sign": {"agree": 3, "disagree": 0}, "on_each_pair's_order": {"agree": 3, "disagree": 0}, "mean_difference": 0.267, "mean_absolute_difference_as_percent_of_the_mean_size": 8.6, "mean_absolute_difference_in_changes_between_members_as_percent_of_their_mean_size": 8.5}, "rev-vdW-DF2 against r²SCAN+rVV10": {"on_each_member's_sign": {"agree": 3, "disagree": 0}, "on_each_pair's_order": {"agree": 3, "disagree": 0}, "mean_difference": 0.163, "mean_absolute_difference_as_percent_of_the_mean_size": 5.3, "mean_absolute_difference_in_changes_between_members_as_percent_of_their_mean_size": 15.6}, "RPBE against r²SCAN+rVV10": {"on_each_member's_sign": {"agree": 3, "disagree": 0}, "on_each_pair's_order": {"agree": 3, "disagree": 0}, "mean_difference": -0.27, "mean_absolute_difference_as_percent_of_the_mean_size": 8.7, "mean_absolute_difference_in_changes_between_members_as_percent_of_their_mean_size": 7.8}}}]}